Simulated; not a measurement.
{"formula": "Na3Tl(NO3)4", "space_group": "R32", "property": "orbital make-up of the electronic states", "method": {"name": "r²SCAN, with Löwdin's projections of the states", "program": "our DFT code", "known_error": "In our tests on 61 crystals, our DFT code and VASP agreed within 0.05 eV on a centre and 1 point on a share nine times in ten, but another choice of orbitals often changes a share by 10 to 60% of itself, and typically moves a centre by 0.1 eV, or by 0.3 for an early metal's d and 0.7 for a metal's p."}, "notes": ["Our DFT code projects the states on free atoms' orbitals, made orthogonal by Löwdin's method, and our own script averages over energy, so counts and shares are approximate.", "A shell's centre is the mean energy of the middle 80% of its filled states, over all its element's atoms, and its marks are the means around their 10% and 90% points. Its count includes its share of the bonds, so a formally empty shell has one too.", "Energies are from the valence-band top, and states are counted down to −12 eV, or −17 for Tl 6s. A shell may have gaps between its marks, so its centre is a mean and needn't be a level. Weight in a distant band can pull a mark far out, and the centre too.", "The shares of the highest filled and the lowest empty state are means over any states that are degenerate with them. Those within 0.3 eV can differ, since a flatter band nearby can outweigh that state.", "The rest of the states lies in shells that aren't named, such as most elements' outer s, or in no orbital, as between the atoms. Most metals' empty p shells aren't projected on, so their neighbours' counts and shares take in part of that weight.", "These states are calculated without spin–orbit coupling, which would split Tl 6p.", "The remaining notes are on the crystal's structure and ground state.", "The gap in r²SCAN is typically 20 to 30% too narrow, by our tests."], "caution": "Some of these results are doubtful; see the notes after them.", "values": {"filled_shells": {"Tl 6s": {"electrons_per_atom": 1.9, "centre_eV": -2.33, "lower_mark_eV": -4.6, "upper_mark_eV": -0.2}, "Tl 6p": {"electrons_per_atom": 0.5, "centre_eV": -4.85, "lower_mark_eV": -10.3, "upper_mark_eV": -1.8}, "N 2p": {"electrons_per_atom": 1.8, "centre_eV": -7.95, "lower_mark_eV": -8.4, "upper_mark_eV": -7.5}, "O 2p": {"electrons_per_atom": 4.5, "centre_eV": -3.29, "lower_mark_eV": -8.4, "upper_mark_eV": -0.5}}, "shares_within_0.3_eV_of_the_valence_band_top_percent": {"O 2p": 88, "Tl 6s": 10, "the rest": 1}, "shares_within_0.3_eV_of_the_conduction_band_bottom_percent": {"O 2p": 52, "N 2p": 38, "Tl 6p": 6, "the rest": 4}, "shares_of_the_highest_filled_state_percent": {"O 2p": 93, "Tl 6s": 6}, "shares_of_the_lowest_empty_state_percent": {"O 2p": 49, "N 2p": 38, "Tl 6p": 7, "the rest": 5}}, "structure": {"cell": {"a": 10.423, "c": 8.771}, "sites": [["Na", "9d", 0.5347, 0, 0], ["Tl", "3a", 0, 0, 0], ["N", "3b", 0, 0, 0.5], ["N", "9e", 0.467, 0, 0.5], ["O", "9e", 0.5876, 0, 0.5], ["O", "9e", 0.8798, 0, 0.5], ["O", "18f", 0.0158, 0.2163, 0.8054]], "relaxed_in": "r²SCAN", "starting_structure": "a calculated one from the Alexandria database"}, "ground_state": {"method": "r²SCAN", "program": "our DFT code", "energy_above_hull_meV_per_atom": 17, "magnetic_order": "none"}, "notes_on_the_results": {"notes": ["What a shell has below the lowest energy that is counted, as in the 2s bands of N, O and F, is left out, so its count can be short. That limit may run through a band here, so the marks and centres of Tl 6p may depend on it."]}, "run_times": {"this_property": ["Our DFT code, r²SCAN single point with density of states (20 atoms, 4×4×4 k-mesh, 9×9×9 k-mesh for the density of states): 40 s on 16 vCPUs (Intel Xeon)."]}}